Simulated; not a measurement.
{"formula": "MnBAsO", "space_group": "Pmc2_1", "property": "lattice thermal conductivity", "of": {"temperature_K": 300}, "method": {"name": "harmonic phonons by finite displacements in r²SCAN", "program": "Our DFT code for the forces and phonopy 4.13 for the interpolation, with our own scripts for the force constants and sums", "known_error": "In our tests of r²SCAN, 11 of 136 crystals with a measured structure had an imaginary mode, and in 7 crystals whose lowest mode was at 20i to 73i cm⁻¹, VASP's lay within 9 cm⁻¹ of it."}, "notes": ["The electrons are smeared by 0.15 eV, which weakens any anomaly that comes from the Fermi surface.", "The k-points can move a metal's low modes far: in our tests a denser mesh raised one by half in one metal, and made a large imaginary one real in another.", "Wavevectors q are in the reciprocal axes of the conventional cell.", "The remaining notes are on the crystal's structure and ground state.", "r²SCAN can give a metal moments that are too large, or that the real one lacks, and can choose the wrong order."], "caution": "Some of these results are doubtful; see the notes after them.", "structure": {"cell": {"a": 3.462, "b": 7.593, "c": 4.497}, "sites": [["Mn", "2a", 0, 0.1019, 0], ["B", "2b", 0.5, 0.4133, 0.4119], ["As", "2a", 0, 0.2368, 0.5023], ["O", "2b", 0.5, 0.4422, 0.1019]], "relaxed_in": "r²SCAN", "starting_structure": "a calculated one from the Open Quantum Materials Database"}, "values": {"conductivity_W_per_m_K": null}, "ground_state": {"method": "r²SCAN", "program": "our DFT code", "energy_above_hull_meV_per_atom": 428, "magnetic_order": "antiferromagnetic"}, "notes_on_the_results": {"notes": ["No conductivity was calculated, since the Boltzmann equation needs every phonon to be real.", "The imaginary modes weren't calculated again with more k-points, although too few can make one where the bands are steep.", "There are imaginary modes at 7 of the 8 wavevectors that were calculated. The lowest calculated mode is 53i cm⁻¹ at q = (0, 1/2, 0). It has 46% of its kinetic energy on Mn and 45% on As, and moves the atoms mostly along a. Mn moves furthest. So in r²SCAN the crystal would distort at 0 K, but that functional can invent such a mode in a magnetic metal. In our test it gave a stable ferromagnet (hcp Co) a mode of about 250i cm⁻¹ in two codes, where PBEsol has a real one at 266 cm⁻¹.", "The remaining notes are on the crystal's structure and ground state.", "The crystal's relaxation moved far from the starting structure.", "The ground state's bands, in r²SCAN, touch or overlap only slightly, and that functional can close a real gap."]}, "run_times": {"this_property": ["Our DFT code, r²SCAN single point, 65 runs (spin-polarised): from 22 s (16 atoms, 384 k-points) to 7.5 min (32 atoms, 192 k-points) on 16 vCPUs, summing to 3.3 h.", "phonopy, phonon spectrum and thermal properties from given force constants (8 atoms): 2 s on 4 vCPUs (AMD EPYC).", "phonopy, phonon density of states from given force constants (8 atoms): 1 s on 4 vCPUs (AMD EPYC).", "Together these used 52 vCPU-hours."]}}